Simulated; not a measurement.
{"formula": "InGa7As8", "space_group": "F-43m", "property": "phonon-limited carrier mobility", "of": {"carriers": "holes"}, "method": {"name": "An attempt at the iterated Boltzmann equation with all phonons and electron–phonon matrix elements in PBEsol at the structure given, dipoles and quadrupoles included, on bands that our own script fitted to HSE06's, with spin–orbit coupling in the bands but not in the permittivities", "program": "ABINIT 10.8.3, and our DFT code for HSE06's bands"}, "notes": ["The mobility is the ordered model's. Order can split the bands' edges, and scattering by disorder is left out, so the disordered alloy's may be several times lower."], "caution": "Some of these results are doubtful; see the notes after them.", "values": {"drift_mobility_300K_cm2_per_V_s": null}, "structure": {"cell": {"a": 11.448}, "sites": [["In", "4a", 0, 0, 0], ["Ga", "4b", 0.5, 0.5, 0.5], ["Ga", "24g", 0.0001, 0.25, 0.25], ["As", "16e", 0.1298, 0.1298, 0.1298], ["As", "16e", 0.625, 0.625, 0.625]], "relaxed_in": "r²SCAN", "starting_structure": "an ordered model of a disordered alloy, made by putting other elements into a structure from the Materials Project or the Crystallography Open Database and relaxing it with the learned potential PET-OMat"}, "ground_state": {"method": "r²SCAN", "program": "our DFT code", "energy_above_hull_meV_per_atom": 14, "magnetic_order": "none"}, "notes_on_the_results": {"notes": ["No value is given, since with spin–orbit coupling, PBEsol leaves only 0.05 eV between the valence and conduction states at the band edge, and may even have them in the wrong order.", "The run's numbers follow all the same, and may be far off. Its mobility at 300 K came out at 360 cm²/(V s).", "The holes lie in one valley at Γ.", "Averaged over the holes at 300 K, their conductivity mass is 0.44 mₑ and their density-of-states mass 0.67 mₑ. The mobility and that conductivity mass imply that they lose their momentum every 89 fs.", "With PBEsol's gap widened by 0.90 eV, and without spin–orbit coupling, the electronic permittivity is 11.8 and the static one 14.0. The difference between their inverses, 0.013, and the polar phonons' energy set how strongly those of long wavelength scatter. The highest phonon has 34 meV, though the polar ones that scatter most may lie lower. At shorter wavelengths the scattering keeps more of PBEsol's own screening.", "With a third as many wavevectors for the carriers, the mobility is 2% higher.", "The remaining notes are on the crystal's structure and ground state.", "At its size, the gap in r²SCAN is typically 20 to 40% too narrow, by our tests, and can be under half the real one."], "on_the_method": {"known_error": "It leaves out defects, dopants, polarons and two-phonon scattering, and our tests, in which ten mobilities came out 0.7 to 3.2 times those measured, had no run that failed a check, as this one did."}}, "run_times": {"this_property": ["ABINIT, PBEsol search for band valleys with its ground state (16 atoms, bands with spin–orbit coupling): 2.4 h on 32 vCPUs (Intel Xeon).", "ABINIT, PBEsol DFPT electron–phonon coupling with its ground state and iterative Boltzmann mobilities (16 atoms, 2×2×2 q-mesh, k-meshes up to 36×36×36 near the band edge, bands with spin–orbit coupling): 19 h on 60 vCPUs (Intel Xeon)."]}}